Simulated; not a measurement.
{"formula": "Cs2AgPuBr6", "space_group": "Fm-3m", "property": "effective masses", "method": {"name": "r²SCAN+rVV10 without spin–orbit coupling or phonons, as the bare bands' conductivity masses, averaged over each edge's carriers at 300 K", "program": "The DFT code and BoltzTraP2 26.3.1"}, "notes": ["The distance to the next band is the least at one k-point, among the states within 0.1 eV of the edge.", "The masses are averaged over magnetic domains.", "The moments are held in their order, which a real crystal may have lost at 300 K. Another order, even of nearly the same energy, can halve or double a heavy mass.", "Values are capped at 50 mₑ. A heavier mass is only rough, and the interpolation's noise can make it far too light.", "In reality an actinide's 5f bands are much changed by spin–orbit coupling and by correlation, which are left out, so the figures for any edge that is made of them are only a rough guide.", "The remaining notes are on the crystal's structure and ground state.", "A partly filled 5f shell has several states in r²SCAN, and a calculation can end in one that is up to 0.1 eV per atom above the lowest, with another gap and another ranking of the magnetic orders.", "r²SCAN puts the filled 5f levels of plutonium too high and the empty ones too low, so the real gap may be much wider than r²SCAN's, as it was by 1.5 to 2 eV in our tests of three dioxides.", "With spin–orbit coupling a gap in r²SCAN+rVV10 is usually too narrow, so it needn't be nearer the real one than the gap without.", "r²SCAN+rVV10 can choose the wrong magnetic order, or give one to a crystal that really has none."], "caution": "Some of these results are doubtful; see the notes after them.", "structure": {"cell": {"a": 11.284}, "sites": [["Cs", "8c", 0.25, 0.25, 0.25], ["Ag", "4a", 0, 0, 0], ["Pu", "4b", 0.5, 0.5, 0.5], ["Br", "24e", 0.2483, 0, 0]], "relaxed_in": "r²SCAN+rVV10", "starting_structure": "a guess, made by putting other elements into another crystal's structure, and relaxing or resizing it with learned potentials"}, "values": {"electron_mass_mₑ": 8.3, "electron_density_of_states_mass_mₑ": 8.1, "effective_density_of_conduction_states_at_300_K_per_cm3": 5.8e+20, "distance_to_the_next_conduction_band_of_its_spin_eV": 0.0, "hole_mass_mₑ": "over 50", "hole_density_of_states_mass_mₑ": 23, "effective_density_of_valence_states_at_300_K_per_cm3": 2.7e+21, "distance_to_the_next_valence_band_of_its_spin_eV": 0.18}, "ground_state": {"method": "r²SCAN+rVV10", "program": "dft", "energy_above_hull_meV_per_atom": 0, "magnetic_order": "antiferromagnetic", "kind_of_order_is_decided_in_this_method": false}, "notes_on_the_results": {"notes": ["Holes: 21000 mₑ in all directions. Their density-of-states mass, with all bands and valleys, is 22.5 mₑ. At the edge's own wavevector, the next band of its spin lies 0.27 eV lower. Among the states within 0.1 eV of the edge, that vertical distance falls to about 0.18 eV.", "HSE06 puts a band edge in another valley, so the masses may differ from these.", "The gap of these bands, 1.06 eV, is well under HSE06's, 3.09, so their edges may be other states than the real ones, or have other shapes.", "The magnetic cell is twice as large as the crystal's primitive cell. That folds the bands, so the next band can be the same one, brought from another wavevector.", "The remaining notes are on the crystal's structure and ground state.", "The ground state's moments on plutonium are the spins alone, without the orbital moments that spin–orbit coupling brings. The real moments on plutonium, and their order, may be quite different, or they may vanish.", "The magnetic order is undecided, since the states that were compared may fill their orbitals differently.", "In its magnetic order, a distortion shifts atoms by up to 0.01 Å, which is averaged out in the structure that is given."], "on_the_method": {"known_error": "We have no test on magnets or on bands as narrow as its electrons' and holes', whose masses depend strongly on the functional, and whose real carriers often hop as small polarons."}}, "run_times": {"this_property": ["r²SCAN+rVV10 single point with band energies, 5 runs (20 atoms, 64 k-points, spin-polarised): from 39 s (bands at 16 k-points) to 8.5 min (bands at 320 k-points) on 16 vCPUs, summing to 15 min.", "BoltzTraP2, band interpolation and Boltzmann transport (20 atoms, 12 bands, 144 irreducible k-points): 4 s on 4 vCPUs (AMD EPYC).", "Together these used 3.9 vCPU-hours."]}}